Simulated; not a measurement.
{"formula": "UOsB4", "space_group": "Cmmm", "property": "magnetic ground state among collinear orders", "method": {"name": "r²SCAN", "program": "our DFT code", "known_error": "On compounds of Ce, Yb and the actinides in our tests, it told rightly whether a magnet has a net moment or is an antiferromagnet in 29 of 41, and gave moments to 30 of 43 that have no magnetic order."}, "notes": ["The moments are spins alone, and a site's is that within a sphere whose radius is about 0.4 of its atom's shortest bond.", "The values with spin–orbit coupling rest on a further run, with no atom moved and the spins started along c. All the others leave it out.", "A partly filled 5f shell has several states in r²SCAN, and a calculation can end in one that is up to 0.1 eV per atom above the lowest, with another gap and another ranking of the magnetic orders. In our tests, r²SCAN's volumes for metals with moments on uranium ran from 4% too small to 7% too large.", "The moments on uranium are the spins alone, without the orbital moment, which opposes the spin and is usually as large or larger. The real moments on uranium, and their order, may be quite different, and in many such metals they vanish.", "DFT can miss strong correlation in the 5f bands of uranium, so the real states at the Fermi level may be quite different.", "r²SCAN can give a metal moments that are too large, or that the real one lacks, and can choose the wrong order."], "caution": "Some of these results are doubtful; see the notes after them.", "structure": {"cell": {"a": 7.351, "b": 9.446, "c": 3.55}, "sites": [["U", "4i", 0, 0.2004, 0], ["Os", "4g", 0.3104, 0, 0], ["B", "4h", 0.1213, 0, 0.5], ["B", "4j", 0, 0.4078, 0.5], ["B", "8q", 0.2227, 0.3411, 0.5]], "relaxed_in": "r²SCAN", "starting_structure": "a calculated one from the Materials Project"}, "values": {"magnetic_order": "antiferromagnetic", "kind_of_order_is_decided_in_this_method": true, "net_moment_μB_per_formula_unit": 0.0, "site_moments_μB": {"U": [1.52, -1.52]}, "with_spin_orbit": {"sizes_of_spin_moments_μB": {"U": 1.24}}, "without_it_on_the_same_k_points": {"sizes_of_spin_moments_μB": {"U": 1.53}}, "list_of_orders": [{"order": "the ground state's order (spins opposed in none of the U–U pairs at 3.55 Å, none at 3.78 Å, half at 3.80 Å and all at 5.68 Å)", "energy_meV_per_magnetic_atom": -5.0}, {"order": "parallel spins", "energy_meV_per_magnetic_atom": 0}, {"order": "spins opposed in none of the U–U pairs at 3.55 Å, all at 3.78 Å, none at 3.80 Å and all at 5.68 Å", "energy_meV_per_magnetic_atom": 4.3}, {"order": "spins opposed in none of the U–U pairs at 3.55 Å, none at 3.78 Å, half at 3.80 Å and none at 5.68 Å", "energy_meV_per_magnetic_atom": 8.7}, {"order": "spins opposed in all of the U–U pairs at 3.55 Å, none at 3.78 Å, none at 3.80 Å and none at 5.68 Å", "energy_meV_per_magnetic_atom": 11.2}]}, "ground_state": {"method": "r²SCAN", "program": "our DFT code", "energy_above_hull_meV_per_atom": 0}, "repeats": [{"of": "relaxation and ground state", "report": ["VASP relaxed UOsB₄ again in r²SCAN, from our DFT code's structure but with its own starting spins, with VASP's own PAW files and energies of the elements. Our DFT code's values are in brackets.", "It has space group Cmmm, with a = 7.349 Å (7.351 Å), b = 9.446 Å (9.446 Å), c = 3.547 Å (3.550 Å), and no atom shifted by more than 0.002 Å within the cell.", "Formation energy: −0.544 eV per atom (−0.530).", "Volume: 10.26 Å³ per atom (10.27).", "Gap: 0.00 eV (0.00).", "Net moment: 0.00 μB per formula unit (0.00).", "Largest site moment: 1.52 μB (1.52).", "Magnetism: antiferromagnetic, with no net moment. Spins are parallel out to 3.55 Å, and opposed in 1/3 of the U–U pairs at 3.79 Å and in 1/3 at 5.19 Å. The spins form (110) layers 2.3 to 3.5 Å apart, two up and two down. The moments within atomic spheres, whose radii are about 0.4 of each atom's shortest bond and so grow with it, are U ±1.52 μB.", "This is the lowest state found from 13 collinear starts. On the structure relaxed from parallel spins, rougher runs with fewer k-points give the states these energies in meV per U, by the share of U–U pairs that are opposed: this order (none at 3.54 Å, none at 3.78 Å and half at 3.80 Å), −9.1; parallel, 0; none at 3.54 Å, all at 3.78 Å and none at 3.80 Å, +4.8; none at 3.54 Å, all at 3.78 Å and all at 3.80 Å, +13.8; all at 3.54 Å, none at 3.78 Å and none at 3.80 Å, +15.8. With each relaxed and with the full k-points, this state lies 7.4 meV per U below parallel spins. The list leaves out further states, from +18.9 up."], "run_times": {"this_calculation": ["VASP, r²SCAN single point, 8 runs (12 atoms, light settings): from 2.2 min (45 k-points, spin-polarised) to 7.6 min (324 k-points, spin-polarised) on 4 vCPUs (AMD EPYC), summing to 46 min.", "VASP, r²SCAN single point, 14 runs (spin-polarised): from 4.6 min (12 atoms, 384 k-points) to 30 min (24 atoms, 224 k-points) on 16 vCPUs, summing to 2.9 h.", "The learned potential PET-OMat, finite-difference Hessian to precondition DFT's relaxation, 5 runs: from 7 s (12 atoms) to 10 s (24 atoms) on 4 vCPUs (Intel Xeon), summing to 42 s.", "VASP, r²SCAN relaxation, 5 runs (spin-polarised): from 3.1 min (12 atoms, 168 k-points, 2 steps) to 18 min (24 atoms, 84 k-points, 3 steps) on 16 vCPUs (AMD EPYC), summing to 56 min.", "VASP, r²SCAN single point with band energies (24 atoms, 224 k-points, bands at 162 k-points, spin-polarised): 28 min on 32 vCPUs (AMD EPYC).", "Together these used 79 vCPU-hours."]}}], "notes_on_the_results": {"notes": ["By their coarse meshes of k-points, the list's energies can be several meV off.", "Spins are parallel out to 3.55 Å, and opposed in 1/3 of the U–U pairs at 3.79 Å and in 1/3 at 5.19 Å. The spins form (110) layers 2.3 to 3.5 Å apart, two up and two down.", "This is the lowest state found from 14 collinear starts. The list's distances and energies, per U, are from rougher runs with fewer k-points, on the structure relaxed from parallel spins. With the two compared states relaxed and with the full k-points, this state lies 8.2 meV per U below parallel spins. The list leaves out further states, from +14.2 up.", "In its magnetic order, a distortion shifts atoms by up to 0.01 Å, which is averaged out in the structure that is given."]}}